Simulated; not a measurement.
{"title": "F₂ breaking the last Si–Si back bond of (*Si)SiF₃, on Si(100)-(2×1), with one F on each dimer atom (after 2 F₂)", "sort": "cleavage of the last back bond", "process": "chemical etching, by neutral molecules or atoms in a vacuum, with no ions, light or solvent", "equation": "(*Si)SiF₃ + F₂(g) → *SiF + SiF₄(g)", "notation": "A star marks an atom that is bound to the rest of the solid, a dot a dangling bond, and (g) one molecule or atom in the gas.", "surface": "Si(100)-(2×1), with one F on each dimer atom. Ge took the place of one of the Si atoms that bind the reacting atom to the solid. The surface had already been through (*Ge)(*Si)(*SiF)SiF + F₂(g) → (*Ge)(*Si)SiF₂ + *SiF₂. Then came (*Ge)(*Si)SiF₂ + F₂(g) → (*Si)SiF₃ + *GeF. Each earlier step gave the lowest such product that a search found, whatever its barrier.", "molecules": ["F₂, fluorine"], "series": [{"series": "A molecule breaks one of a surface atom's bonds (the proton's relay: none; the surface: Si(100)-(2×1), with one F on each dimer atom; the site: 1; the bond: to *Si (a back bond); the atom's end groups: F₃; the atom's bonds to the solid: 1; the earlier steps: 2 × F₂; the atom's replaced neighbours: 1 Ge)", "what_changes": "the etchant", "here": "F₂"}, {"series": "A molecule breaks one of a surface atom's bonds (the etchant: F₂; the proton's relay: none; the surface: Si(100)-(2×1), with one F on each dimer atom; the site: 1; the atom's end groups: F₃; the atom's bonds to the solid: 1; the earlier steps: 2 × F₂; the kind of bond: one to the solid)", "what_changes": "the atom's replaced neighbours", "here": "1 Ge, bond to *Si (a back bond)"}, {"series": "A molecule breaks one of a surface atom's bonds (the etchant: F₂; the proton's relay: none; the surface: Si(100)-(2×1), with one F on each dimer atom; the site: 1; the atom's end groups at first: F; the atom's replaced neighbours: 1 Ge; the kind of bond: one to the solid; the earlier steps' gas: F₂)", "what_changes": "the number of earlier steps on that atom, and where an atom has unlike bonds the one that breaks", "here": "2, (*Si)SiF₃, bond to *Si (a back bond)"}, {"series": "A molecule breaks one of a surface atom's bonds (the etchant: X₂; the proton's relay: none; the surface: Si(100)-(2×1), with one X on each dimer atom; the site: 1; the bond: to *Si (a back bond); the atom's end groups: X₃; the atom's bonds to the solid: 1; the earlier steps: 2 × X₂; the atom's replaced neighbours: 1 Ge)", "what_changes": "the halogen X", "here": "F"}], "method": {"slab": "The slab was cut from the bulk crystal, with 7 atomic layers and an H-capped back. The lowest 2 layers and their H are held. For this record DFT relaxed all but the 32 held atoms of the slab's 84 (GeSi₅₅H₁₆F₁₂), in a periodic cell of 10.87 by 10.87 Å at 90° (1.18 nm²) that is 22.5 Å high.", "dft": "Plane-wave PAW DFT, with a cutoff of 570 eV (around which the plane waves fade out), a 2×2 mesh of k-points shifted from Γ by 0.5 and 0.5 of a step, Gaussian smearing of 0.01 eV and a dipole correction. Each gas is one molecule in a box, at the same cutoff. Structures were converged on r²SCAN+rVV10's own forces, to 0.03 eV/Å unless a doubt says otherwise, by our optimiser, in which a learned potential only chooses the next point. Each energy is then a single point with a search for lower electronic states, magnetic ones included. The values in HSE06-D3(BJ), rev-vdW-DF2, RPBE and ωB97M-V are such single points on r²SCAN+rVV10's structures, and not those methods' own minima or saddles. RPBE has no dispersion term, so can put a state that dispersion binds, as it does a large adsorbed molecule, far too high.", "search": "Paths were searched with the potential PET-MAD (PET-MAD-S 1.6, learned from r²SCAN without spin), with D3(BJ) added. From 1 choice of reacting atoms it relaxed 80 poses with the bonds half made, tried to climb from 16 of them to saddles, and drove the bonds from 26 other starts, and found 0 paths. A path, or another reaction altogether, may exist. Beside those counts, a second search from 40 new starts, with another learned potential, offered DFT no further path. Paths that begin after some other reaction were refused. That was so for 6 of the first search's tries, so another reaction may come first. The lowest product was also sought by a second search, from new starts. In a further try DFT led the etchant to the bond along 2 open lines, which PET-MAD had helped to choose. On a line, one of the etchant's atoms was held near points 0.2 Å apart while the rest relaxed roughly, and was then let go. Saddles were sought freely from the humps of any line that ended as asked. Of 2 starts, 1 gave the step's new bonds with no other change, and 1 took the etchant to another atom or bond. On 1 line of the former, the saddle that was found led elsewhere. That gave no whole path that could be used.", "zero_point_terms": "They are harmonic, from the vibrations of 12 atoms at and around the reacting bonds, with all the others held.", "warnings": "The optimiser's points go through the program's interface for dynamics, which can warn of a trajectory's energy whenever the search jumps to an unrelated structure. A real change of electronic state at a given structure shows against its single point, and is then listed as a doubt."}, "known_errors": ["Where 17 saddles from the same search were set against experiments, mostly for small molecules on silicon and metals, r²SCAN+rVV10's energy from the gas was off by 0.38 eV on average (70% of their mean size), and too low in 16. Against seven measured activation energies of eliminations from silanes, halodisilanes and germanes in the gas, r²SCAN+rVV10 with zero-point terms was off by 0.18 eV on average (8%), and missed our mark on the changes between like reactions (0.28 eV off, or about 100% of their mean size). On those molecules ωB97M-V (7%) and CCSD(T) (5%) met our marks. The highest step of one atom's removal didn't predict the measured activation energies of eight whole etches of Si and SiO₂, and missed our mark. Three of those, all by halogens or their atoms, had a stage for which no path to a stable product was found, and the other five were off by 0.8 eV on average (about 80%).", "In a random 44 steps with a whole barrier, a harder search from another seed moved that by a mean 0.04 eV (3%), and lowered no highest saddle by over 0.05 eV, but in two it found only a barrier 0.3 or 0.5 eV (5 or 48%) higher. Of eight with a partial or stray path, it lowered one by 1.05 eV (75% of those barriers' mean). Of 11 with no barrier, it gave a saddle in one. ", "Energies are electronic ones, extrapolated to no smearing, with no zero-point, thermal or entropy terms and no spin–orbit coupling. They hold for this slab and coverage, and the slab's size wasn't varied for this case.", "A surface that earlier steps prepared may not be in its lowest form. ", "The earlier steps leave the group in a pit, where its neighbours' new atoms can press on it, and its leaving relieves that strain. "], "doubts": ["In this step both of the molecule's halves form new bonds. A step in which one atom is taken and the rest escapes as a radical wasn't searched, and may be easier."], "reacting_bonds": {"mechanism_searched": "The reacting Si atom gains F, and the Si atom from which it parts gains F.", "where_the_product's_search_began": "directly", "bonds_to_form": ["Si49–F85", "Si41–F86"], "bonds_to_break": ["F85–F86", "Si49–Si41"]}, "outcome": "No path for this step was found, so the barrier is unknown. The search ended thus: “The search with the potential found no path.” The product is the lowest that a separate search with the potential found, relaxed by DFT. One line along which DFT led the etchant did end with the step's bonds made and parted, though it gave no saddle that leads there. In r²SCAN+rVV10 its rough points rose by up to 0.90 eV, and its top lay at +0.83 eV from the reactants apart. So from that line's start the barrier is probably no higher than that rise.", "values": [{"quantity": "barrier", "definition": "No path was found.", "eV": null}, {"quantity": "reaction energy", "definition": "The energy of the products apart less that of the reactants apart. It's negative where the step releases energy.", "eV": {"r²SCAN+rVV10": -7.58, "HSE06-D3(BJ)": -7.47, "rev-vdW-DF2": -7.31, "RPBE": -7.75, "ωB97M-V": -7.6}, "agreement": "The slab's 4 methods with dispersion agree on the sign, and span 0.29 eV, or 4% of r²SCAN+rVV10's value. RPBE, without dispersion, has the same sign as r²SCAN+rVV10.", "zero_point_term_to_add_eV": {"r²SCAN+rVV10": 0.06}}], "states": {"about": "All of these are r²SCAN+rVV10's, unless a key names another method. An atom's number is its place in the cell, and a bonded neighbour is any atom within about 1.3 times the sum of the covalent radii, which at a saddle can be a mere contact. Bader's charges are left out where their basins were doubtful, and on a slab with covalent bonds between like atoms, where their signs can mislead. Löwdin's are on another scale, and are too positive by the electrons that their orbitals miss, as their mean shows. A slab's gap and edges are those of the whole thin slab at its k-points, surface states and underside included, so they aren't the material's own. Those points omit Γ, so they can overstate even the slab's gap, and serve only to compare states. Where a molecule has no bound empty level, its LUMO is a state of its box. The dipole is the whole cell's, and is positive where its positive end is on top.", "in_order": [{"state": "the surface before the step", "is": "a minimum", "lengths_Å": {"Si49–Si41": 2.33}, "bonded_neighbours_Å": {"Si41": "Si49 2.33, Si50 2.35, Si34 2.36, Si37 2.36", "Si49": "F73 1.57, F81 1.60, F83 1.60, Si41 2.33"}, "loewdin_charges_e": {"Si41": -0.1, "Si49": 1.7, "mean of all atoms": 0.05}, "gap_eV": {"r²SCAN+rVV10": 1.62, "HSE06-D3(BJ)": 2.08}, "band_edges_from_the_vacuum_eV": {"r²SCAN+rVV10": {"highest_filled": -6.91, "lowest_empty": -5.29}, "HSE06-D3(BJ)": {"highest_filled": -7.3, "lowest_empty": -5.23}}, "dipole_e_Å": -1.1}, {"state": "the arriving gas", "is": "a molecule of F₂", "lengths_Å": {"F85–F86": 1.4}, "bonded_neighbours_Å": {"F85": "F86 1.40", "F86": "F85 1.40"}, "loewdin_charges_e": {"F85": 0.02, "F86": 0.02, "mean of all atoms": 0.02}, "homo_lumo_gap_eV": {"r²SCAN+rVV10": 4.73, "HSE06-D3(BJ)": 7.19}}, {"state": "the surface after the step", "is": "a minimum", "lengths_Å": {"Si41–F86": 1.61}, "bonded_neighbours_Å": {"Si41": "F86 1.61, Si37 2.33, Si50 2.34, Si34 2.37", "F86": "Si41 1.61"}, "loewdin_charges_e": {"Si41": 0.64, "F86": -0.46, "mean of all atoms": 0.05}, "gap_eV": {"r²SCAN+rVV10": 1.56, "HSE06-D3(BJ)": 2.03}, "band_edges_from_the_vacuum_eV": {"r²SCAN+rVV10": {"highest_filled": -6.85, "lowest_empty": -5.29}, "HSE06-D3(BJ)": {"highest_filled": -7.24, "lowest_empty": -5.21}}, "dipole_e_Å": -1.07}, {"state": "the leaving gas", "is": "a molecule of SiF₄", "lengths_Å": {"Si49–F85": 1.56}, "bonded_neighbours_Å": {"Si49": "F83 1.56, F85 1.56, F81 1.56, F73 1.56", "F85": "Si49 1.56"}, "loewdin_charges_e": {"Si49": 2.19, "F85": -0.47, "mean of all atoms": 0.06}, "homo_lumo_gap_eV": {"r²SCAN+rVV10": 10.51, "HSE06-D3(BJ)": 11.53}}]}, "structures": {"about": "Positions in Å of the reacting groups and the atoms that hold them, with the vacuum along +z. The minima and saddles are r²SCAN+rVV10's. The slab is periodic in its plane, so two bonded atoms may be printed a cell apart.", "the surface before the step": "Si34 2.75 8.22 12.44; Si37 5.34 5.40 12.37; Si41 4.15 6.88 13.77; Si49 2.80 6.53 15.64; Si50 6.01 7.73 14.93; F73 3.34 5.71 16.86; F81 1.24 6.25 15.43; F83 2.75 8.05 16.14", "the surface after the step": "Si34 2.72 8.12 12.47; Si37 5.50 5.44 12.22; Si41 4.24 6.75 13.67; Si50 5.96 7.66 14.96; F86 3.55 5.60 14.56"}, "run_times": ["r²SCAN+rVV10 relaxation, with the learned potential PET-MAD choosing the steps, 16 runs (80 to 86 atoms): 34 to 120 s each on 16 vCPUs (AMD EPYC, Intel Xeon).", "r²SCAN+rVV10 single point, with a search for lower electronic states, 19 runs (80 to 86 atoms): 48 to 125 s each on 16 vCPUs (AMD EPYC, Intel Xeon).", "search for the lowest product with the learned potential PET-MAD and D3(BJ), 3 runs (82 to 86 atoms): 143 to 468 s each on 16 vCPUs (AMD EPYC).", "r²SCAN+rVV10 relaxation of a molecule in the DFT code, with the learned potential PET-MAD choosing the steps, 3 runs (2 to 5 atoms): 16 to 27 s each on 8 vCPUs (AMD EPYC).", "r²SCAN+rVV10 single point of a molecule in the DFT code, with a search for lower electronic states, 3 runs (2 to 5 atoms): 18 to 32 s each on 8 vCPUs (AMD EPYC).", "relaxations with the learned potential PET-MAD and D3(BJ) (84 atoms): 234 s on 8 vCPUs (AMD EPYC).", "search for the step's paths with the learned potential PET-MAD and D3(BJ), 2 runs (86 atoms): 2,045 to 3,541 s each on 16 vCPUs (AMD EPYC, Intel Xeon).", "starts for a second search with the learned potential PET-MAD and D3(BJ), 2 runs (86 atoms): 194 to 431 s each on 8 vCPUs (AMD EPYC).", "searches for saddles and their ends with a learned potential, and not DFT, 2 runs (86 atoms): 27 to 140 s each on one shared H100.", "first guesses at the step's saddles with the learned potential PET-MAD and D3(BJ) (86 atoms): 281 s on 16 vCPUs (Intel Xeon).", "relaxations with a learned potential, and not DFT (81 atoms): 14 s on one shared H100.", "checks of the proposed structures with the learned potential PET-MAD and D3(BJ) (86 atoms): 23 s on 8 vCPUs (Intel Xeon).", "rev-vdW-DF2 single point of a molecule in the DFT code, with a search for lower electronic states, 2 runs (2 to 5 atoms): 8 to 17 s each on 8 vCPUs (AMD EPYC).", "RPBE single point of a molecule in the DFT code, with a search for lower electronic states, 2 runs (2 to 5 atoms): 5 to 10 s each on 8 vCPUs (AMD EPYC).", "HSE06-D3(BJ) single point of a molecule in the DFT code, with a search for lower electronic states, 2 runs (2 to 5 atoms): 14 to 16 s each on 8 vCPUs (AMD EPYC).", "ωB97M-V single point of a molecule in the DFT code, with a search for lower electronic states, 2 runs (2 to 5 atoms): 33 to 40 s each on 8 vCPUs (AMD EPYC).", "rev-vdW-DF2 single point, with a search for lower electronic states, 3 runs (81 to 84 atoms): 66 to 90 s each on 16 vCPUs (AMD EPYC, Intel Xeon).", "RPBE single point, with a search for lower electronic states, 3 runs (81 to 84 atoms): 28 to 46 s each on 16 vCPUs (AMD EPYC, Intel Xeon).", "HSE06-D3(BJ) single point, with a search for lower electronic states, 3 runs (81 to 84 atoms): 14 to 26 s each on one H200.", "ωB97M-V single point, with a search for lower electronic states, 2 runs (81 to 84 atoms): 32 to 35 s each on one H200.", "r²SCAN+rVV10 force constants by finite differences in the DFT code, 6 runs (81 to 86 atoms): 572 to 1,294 s each on 16 vCPUs (AMD EPYC 9755, Intel Xeon 6975P-C).", "r²SCAN+rVV10 force constants by finite differences in the DFT code, 2 runs (2 to 5 atoms): 20 to 86 s each on 8 vCPUs (AMD EPYC).", "r²SCAN+rVV10 search for saddles and their ends in the DFT code, with the learned potential PET-MAD choosing the steps (86 atoms): 965 s on 16 vCPUs (AMD EPYC).", "rev-vdW-DF2 single points on 3 structures in the DFT code, with a search for lower electronic states (86 atoms): 692 s on 16 vCPUs (Intel Xeon).", "RPBE single points on 3 structures in the DFT code, with a search for lower electronic states (86 atoms): 145 s on 16 vCPUs (AMD EPYC).", "HSE06-D3(BJ) single points on 3 structures in the DFT code, with a search for lower electronic states (86 atoms): 43 s on one H200.", "search for open lines to the bond with the learned potential PET-MAD and D3(BJ) (86 atoms): 498 s on 16 vCPUs (Intel Xeon).", "r²SCAN+rVV10 search for a direct attack in the DFT code, with the learned potential PET-MAD choosing the steps, 2 runs (86 atoms): 1,126 to 1,595 s each on 16 vCPUs (AMD EPYC, Intel Xeon)."]}